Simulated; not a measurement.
{"formula": "K3NaSn3Se8", "space_group": "P4/nbm", "property": "relaxed structure and ground state", "method": {"name": "r²SCAN", "program": "ABINIT 10.8.3", "in_general": "The crystal is relaxed with density functional theory in ABINIT, a plane-wave PAW code, using r²SCAN, a meta-GGA functional, with spin. DFT starts from a learned potential's guess (PET-MAD or PET-OMat) where that lies near the starting structure, and from the starting structure too where the guess goes far. A few collinear magnetic orders are tried wherever a moment survives, and the relaxation keeps the starting symmetry unless such an order lowers it. All this is at 0 K, for perfectly ordered crystals, without zero-point energy, spin–orbit coupling, a Hubbard U or long-range dispersion forces. ABINIT's PAW files are the JTH set, which was made with PBE."}, "structure": {"origin_choice": 2, "cell": {"a": 8.239, "c": 13.799}, "sites": [["K", "2a", 0.25, 0.25, 0], ["K", "4g", 0.25, 0.25, 0.2765], ["Na", "2c", 0.75, 0.25, 0], ["Sn", "2d", 0.75, 0.25, 0.5], ["Sn", "4h", 0.75, 0.25, 0.2451], ["Se", "8m", 0.07, 0.93, 0.1466], ["Se", "8m", 0.0867, 0.9133, 0.6231]], "relaxed_in": "r²SCAN", "starting_structure": "a measured one from the Crystallography Open Database", "before_relaxation": {"space_group": "P4/nbm", "origin_choice": 2, "cell": {"a": 8.121, "c": 13.672}, "sites": [["K", "2a", 0.25, 0.25, 0], ["K", "4g", 0.25, 0.25, 0.2773], ["Na", "2c", 0.75, 0.25, 0], ["Sn", "2d", 0.75, 0.25, 0.5], ["Sn", "4h", 0.75, 0.25, 0.2458], ["Se", "8m", 0.0689, 0.9311, 0.1473], ["Se", "8m", 0.0858, 0.9142, 0.622]]}}, "values": {"volume_Å3_per_atom": 31.23, "density_g_per_cm3": 4.0, "formation_energy_eV_per_atom": -0.922, "band_gap_eV": 1.9, "least_direct_gap_eV": 1.9, "magnetic_order": "none"}, "measured": ["Measured at an unlisted temperature: a = 8.121 Å and c = 13.672 Å (Chen et al., Acta Crystallographica C, 2000; COD 2011406). The relaxed volume is 3.9% larger. In the measured cell, the relaxed fractional coordinates put every atom within 0.02 Å of its measured place."], "notes_on_the_results": {"notes": ["Relaxed K₃NaSn₃Se₈: space group P4/nbm, 30 atoms in the primitive cell, 31.23 Å³ per atom, 4.00 g/cm³", "Neighbours: K1 has 8 Se at 3.64 Å. K2 has 8 Se (4 at 3.38 and 4 at 3.52 Å). Na has 4 Se at 2.91 Å [NaSe₄ tetrahedron, angles 92 to 119°]. Sn1 and Sn2 have 4 Se at 2.50 to 2.63 Å [SnSe₄ tetrahedron, angles 93 to 116°]. Se1 has 1 Sn at 2.50 Å, 1 Na at 2.91 Å and 4 K (2 at 3.52 and 2 at 3.64 Å). Se2 has 2 Sn at 2.55 and 2.63 Å (85° apart) and 2 K at 3.38 Å. The shortest Na–Sn distance is 3.38 Å, Sn–Sn 3.52 Å and K–K 3.82 Å.", "Formation energy: −0.922 eV per atom, from bcc K (space group Im-3m), bcc Na (space group Im-3m), grey Sn (space group Fd-3m) and trigonal Se (space group P3_121).", "Magnetism: no moments survive from a start with parallel spins.", "Band gap (r²SCAN): 1.90 eV, direct, at Γ."]}, "run_times": {"this_calculation": ["The learned potential PET-MAD, first guess at the structure, which DFT may not use (30 atoms): 18 s on 4 vCPUs (AMD EPYC).", "ABINIT, r²SCAN single point, 2 runs (30 atoms): 23 min (36 k-points) and 25 min (8 k-points, spin-polarised, light settings) on 16 vCPUs.", "The learned potential PET-OMat, finite-difference Hessian to precondition DFT's relaxation (30 atoms): 10 s on 4 vCPUs (AMD EPYC).", "ABINIT, r²SCAN relaxation (30 atoms, 8 k-points, 3 steps): 37 min on 16 vCPUs (Intel Xeon).", "ABINIT, r²SCAN single point with band energies (30 atoms, 18 k-points, bands at 69 k-points): 46 min on 16 vCPUs (AMD EPYC).", "Together these used 35 vCPU-hours."]}}